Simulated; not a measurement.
{"formula": "Ca2CoReO6", "space_group": "P2_1/c", "property": "electric field gradients and quadrupole couplings", "method": {"name": "r²SCAN+U (U = 2.3 eV on Co)", "program": "dft", "known_error": "In our tests on 74 crystals, none a known magnet or with a U, 83 quadrupole couplings lay typically 10% from the measured ones, but small ones can be far off, and in four salts with nearly degenerate d orbitals Fe's Mössbauer splittings were mostly 1.6 to 3 times too large."}, "notes": ["The gradients are for atoms at rest. Vzz is the tensor's principal value of largest size. A coupling is the size of eQVzz/h, for the isotope's tabulated quadrupole moment Q (Stone, IAEA, INDC(NDS)-0833, 2021). A site's number counts its element's sites in the structure's order. The gradients are calculated with harder PAW data than usual, which can change the gradients at elements other than Re by about a tenth.", "Spin–orbit coupling is left out, which can move the gradients at and beside Re. In our tests it moved some heavy elements' by next to nothing, and Bi's in Bi₂Se₃ by over half.", "The gradients are those of the magnetic state, whose order, uneven filling of the orbitals or slight distortion can give a site a gradient or an asymmetry that the structure's symmetry forbids. Where it makes a site's atoms differ, the largest is given. An NQR line leaves out the hyperfine field of that order, which would split it.", "The remaining notes are on the crystal's structure and ground state.", "The magnetic orders were compared without spin–orbit coupling, which is strong on Re, and can change which is lowest.", "r²SCAN+U can choose the wrong magnetic order, or give one to a crystal that really has none."], "caution": "The crystal's structure or ground state is in some doubt; see the notes after the results.", "values": {"sites": {"Ca": {"Vzz_1e21_V_per_m2": -2.33, "asymmetry": 0.58, "isotope": "43Ca", "quadrupole_coupling_size_MHz": 2.3, "highest_NQR_line_MHz": 0.476}, "Co": {"Vzz_1e21_V_per_m2": -9.42, "asymmetry": 0.75, "isotope": "59Co", "quadrupole_coupling_size_MHz": 95.7, "highest_NQR_line_MHz": 19.3}, "Re": {"Vzz_1e21_V_per_m2": 15.5, "asymmetry": 0.16, "Vzz_axis": "at 27° to its shortest bond (to O)", "isotope": "187Re", "quadrupole_coupling_size_MHz": 726, "highest_NQR_line_MHz": 217}, "O1": {"Vzz_1e21_V_per_m2": 2.09, "asymmetry": 0.75, "isotope": "17O", "quadrupole_coupling_size_MHz": 1.29, "highest_NQR_line_MHz": 0.356}, "O2": {"Vzz_1e21_V_per_m2": 4.59, "asymmetry": 0.78, "isotope": "17O", "quadrupole_coupling_size_MHz": 2.84, "highest_NQR_line_MHz": 0.779}, "O3": {"Vzz_1e21_V_per_m2": 4.85, "asymmetry": 0.59, "isotope": "17O", "quadrupole_coupling_size_MHz": 3.0, "highest_NQR_line_MHz": 0.851}}}, "structure": {"cell": {"a": 5.348, "b": 5.614, "c": 9.379, "beta": 124.89}, "sites": [["Ca", "4e", 0.2372, 0.0585, 0.7494], ["Co", "2a", 0, 0, 0], ["Re", "2d", 0.5, 0, 0.5], ["O", "4e", 0.1729, 0.1859, 0.4581], ["O", "4e", 0.2601, 0.7125, 0.4469], ["O", "4e", 0.3497, 0.0337, 0.2577]], "relaxed_in": "r²SCAN+U (U = 2.3 eV on Co)", "starting_structure": "a calculated one from the Open Quantum Materials Database"}, "ground_state": {"method": "r²SCAN+U", "program": "dft", "energy_above_hull_meV_per_atom": 0, "magnetic_order": "ferrimagnetic"}, "notes_on_the_results": {"notes": ["By Löwdin's projections, Re's d orbitals hold 4.65 electrons, and dxy + dx²−y² − (dxz + dyz)/2 − dz² is +0.40, with z along the axis of Vzz. These counts move charge from anions to cations, so they compare only between sites with like neighbours, and to about 0.03 electron. A positive imbalance makes Vzz more positive, but uneven p orbitals, which aren't counted, often outweigh it.", "The remaining notes are on the crystal's structure and ground state.", "The lowest calculated mixture of competing phases rests on the fitted energy of Co, with which that metal's compounds are usually off by 0.1 eV for each of its atoms, and seldom by over 0.3. Alloys and other metal-rich compounds of Co are left out in r²SCAN+U, and one of them might lower the mixture.", "The electrons with a U may settle in several states, and this is the lowest that a search found in this cell.", "The crystal has moments on Re, which has no U, and in our tests on such compounds so narrow a gap in r²SCAN+U was typically a seventh of HSE06's."]}, "run_times": {"this_property": ["r²SCAN+U single point with electric field gradients, 2 runs (20 atoms, spin-polarised, 800 eV cutoff): 4.9 min (378 k-points) and 9.2 min (768 k-points) on 16 vCPUs (AMD EPYC).", "r²SCAN+U single point (20 atoms, 448 k-points, spin-polarised): 1.7 min on 16 vCPUs (AMD EPYC).", "Together these used 4.2 vCPU-hours."]}}